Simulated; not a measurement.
{"formula": "SrMoON2", "space_group": "Pmc2_1", "property": "spin–orbit splittings at the band edges", "method": {"name": "r²SCAN with spin–orbit coupling", "program": "dft", "known_error": "In our tests on 11 semiconductors with no atom heavier than tellurium, r²SCAN's split-off energies were typically 5% under the measured ones (in Carrier and Wei, arXiv:cond-mat/0403409), while its gaps are usually too narrow, and its spin splittings have had only one test against measurement (Sakano et al., arXiv:1205.3005)."}, "notes": ["The bands, and so the gap, were made self-consistent with spin–orbit coupling, with no atom moved.", "Coordinates of k are in the reciprocal axes of the conventional cell."], "caution": "Some of these results are doubtful; see the notes after them.", "structure": {"cell": {"a": 3.722, "b": 6.117, "c": 5.998}, "sites": [["Sr", "2a", 0, 0.1788, 0], ["Mo", "2b", 0.5, 0.3084, 0.5], ["O", "2b", 0.5, 0.0732, 0.7069], ["N", "2a", 0, 0.2495, 0.4242], ["N", "2b", 0.5, 0.4573, 0.1677]], "relaxed_in": "r²SCAN", "starting_structure": "a calculated one from the Open Quantum Materials Database"}, "values": {"r²SCAN_gap_without_the_coupling_eV": 0.83, "r²SCAN_gap_with_the_coupling_eV": 0.83, "valence_top_at": "near k = (0.5, 0.5, 0.46)", "conduction_bottom_at": "near k = (0, 0.04, 0)", "valence_spin_splitting_meV": 0, "conduction_spin_splitting_meV": 3, "conduction_spin_splitting_coefficient_α_eV_Å": 0.14}, "ground_state": {"method": "r²SCAN", "program": "dft", "energy_above_hull_meV_per_atom": 29, "magnetic_order": "none"}, "notes_on_the_results": {"notes": ["r²SCAN's gap with the coupling, 0.83 eV, is well under HSE06's with spin–orbit coupling, 1.41, which can make the spin splittings many times too large.", "Without the coupling, neither edge is a threefold level that lies clear of the other bands, so no split-off energy is given.", "Spins at the valence edge: the band's two branches lie within 1 meV of each other. The edge lies 0.044 Å⁻¹ from the zone-boundary point k = (0.5, 0.5, 0.5), where time reversal makes them meet, and 6.3 meV higher than the band there. That is more than the splitting, so the edge has been moved by something else, and no linear coefficient describes it.", "Spins at the conduction edge: the band's two branches lie 2.9 meV apart. The edge lies 0.043 Å⁻¹ from Γ, where time reversal makes them meet, and under 1 meV lower than the band there. Near Γ they part by 2αk, with a linear coefficient α of 0.14 eV Å along [1 0 0] and next to nothing across it. The edge was found in a direction in which α is under 0.05 eV Å. The spins keep mostly to one axis, along [0 1 0]. Their component along it makes up 95% of their squared length, with each direction of k weighted by its splitting squared. Rashba's pattern makes up 27% of the spins' squared length, with the same weights.", "The remaining notes are on the crystal's structure and ground state.", "At its size, the gap in r²SCAN is typically 20 to 40% too narrow, by our tests, and can be under half the real one."]}, "run_times": {"this_property": ["r²SCAN+SOC single point with band energies (10 atoms, 120 k-points, with a search for the band edges over many further k-points): 16 s on 16 vCPUs (AMD EPYC)."]}}